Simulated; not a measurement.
{"formula": "SrCu2Zn4", "space_group": "I4/mmm", "property": "Bader charges", "method": {"name": "r²SCAN, with Bader's analysis of the density", "program": "our DFT code", "known_error": "In our tests on over 100 crystals, our DFT code's and VASP's mean charges of an element differed by 0.01 e in the median, and by about 0.3 e at most, in perchlorates, where our DFT code's match a calculation with all the electrons."}, "notes": ["A Bader charge is not an oxidation state: in a salt it's usually smaller, and in an alloy it also counts how the atoms share the space.", "Our own script averages the atoms' charges, and gives any maximum of the density on a bond between two like atoms of a non-metal or metalloid to those atoms.", "Electrons between the atoms, as in an electride, count as an atom's unless the density has a maximum there."], "structure": {"cell": {"a": 6.651, "c": 5.111}, "sites": [["Sr", "2a", 0, 0, 0], ["Cu", "4d", 0, 0.5, 0.25], ["Zn", "8h", 0.3094, 0.3094, 0]], "relaxed_in": "r²SCAN", "starting_structure": "a calculated one from the Alexandria database"}, "values": {"mean_charges_e": {"Sr": 1.25, "Cu": -0.21, "Zn": -0.21}, "mean_basin_volumes_Å3": {"Sr": 16.7, "Cu": 15.3, "Zn": 16.4}}, "ground_state": {"method": "r²SCAN", "program": "our DFT code", "energy_above_hull_meV_per_atom": 104, "magnetic_order": "none"}, "run_times": {"this_property": ["Our DFT code, r²SCAN single point with Bader charges (7 atoms, 768 k-points): 26 s on 4 vCPUs (Intel Xeon)."]}}